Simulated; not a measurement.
{"step": "C2H2* → 2 CH*", "face": "TiSi(210)", "about": "Part of a network of reactions for the thermal atomic layer deposition of TiSi on itself. The slab was cut from the crystal at rev-vdW-DF2's lattice (a = 6.520, b = 3.632, c = 4.994 Å), and is 8.2 Å thick, with its lowest 56% of atoms held and Si outermost. In rev-vdW-DF2 it had the lowest surface energy of 38 endings of 9 low-index faces that aren't polar, each in its smallest cell, at chemical potentials midway between those of the film's equilibria with its two neighbouring solids. In rev-vdW-DF2's tests of this slab with Cl, CO and an adatom, a finer k-mesh than the energies' moved an energy of adsorption by up to 0.005 eV (0.3%), a wider cell (where the site was the same) by 0.006 eV (0.4%), and more held layers by 0.03 eV (1.6%), where the percentages are of those energies' mean size.", "method": "Plane-wave PAW DFT in our DFT code. rev-vdW-DF2 made the structures and vibrations, from starts that learned potentials proposed, and r²SCAN+rVV10, optB88-vdW and RPBE are single points on those structures. optB88-vdW is close kin to rev-vdW-DF2, so their agreement shows little, and RPBE has no dispersion, so it binds large fragments too weakly. A star marks what is adsorbed. Each fragment is alone in its cell on a clean face, where a film that grows is crowded and rough. Energies are electronic, with no zero-point energy unless they say so. The slab is Ti32Si32, with its lowest 36 atoms held, in a cell of 0.97 nm² by 22.5 Å, with a dipole correction. Its k-mesh is 2×2 shifted for structures and 3×3 shifted for energies, which are extrapolated from a Gaussian smearing of 0.2 eV. Each energy had a search for lower electronic states. rev-vdW-DF2's also tested for a magnet, and the other methods have spin only where it found one. Wavenumbers are with the slab held still, so by the reduced mass the stretch of a bond to one of its atoms is too low, by up to about half where that atom is much the lighter. Reactants and products are each at their lowest found, and apart, from runs that aren't among those timed here. Free molecules and solids were relaxed in rev-vdW-DF2 too, in cells and meshes of their own, and each method has one cutoff for them and the slab. Atoms count as bonded within 1.22 times the sum of their covalent radii plus 0.1 Å, and hollows of different stacking aren't told apart.", "search": "The learned potential PET-MAD began 18 scans and 40 guesses with the bonds half made, and refined the lowest, which it also tried at 24 other places. Another learned potential climbed from 32 copies of the lowest tops. DFT tried 2 of the lowest paths, and a lower one may exist. Moves between sites and conformers are taken to be faster than the step. One calculator jumped between all these structures, which is the likely cause of any warning on its trajectory's energy.", "known_errors": ["Against 15 barriers of small molecules on Ru, Rh, Ir and NiAl, derived from measurements (three are those of functionals that match molecular beams, one of them RPBE), the mean absolute error was 0.41 eV (46% of the mean size) in rev-vdW-DF2, 0.50 (55%) in r²SCAN+rVV10, 0.35 (39%) in optB88-vdW and 0.16 (18%) in RPBE. On average rev-vdW-DF2 put the 7 from the gas 0.56 eV (77%) too low, the 5 splittings on the surface 0.29 eV (31%) too low and the 3 recombinations 0.28 eV (22%) too high. In rev-vdW-DF2, 29 differences between them of over 0.2 eV (0.87 on average) were 58% off, and 86% had the right sign. So rev-vdW-DF2 missed our pass mark (0.2 eV and 25%, with differences under 50% off and 85% right in sign). RPBE met it. Trends between faces are barely tested. No measured case had a halogen, a precursor or a large ligand, or was on Mo or a silicide.", "A random 162 steps were searched again on PET-MAD alone, about three times as hard and from another seed. In rev-vdW-DF2 its top was over 0.1 eV lower (about 14% of a typical barrier) in 24, and that much higher in 11. Only 10 of the lower ones were converged saddles that lead to the products, and those were at most 0.5 eV lower.", "As a test of the program alone, VASP made r²SCAN+rVV10 single points on the same structures for 1099 steps of smaller fragments without spin. Its barriers differed from our DFT code's by a mean 0.004 eV (0.6% of their mean size), and by at most 0.03."], "outcome": "The top is a saddle that was converged on DFT's forces, with a negative curvature along its mode. DFT relaxations from its two sides gave the structures before and after it. Those could stop at 0.05 eV/Å, so either may be a shelf and no true minimum.", "top_above_the_reactants_eV": {"rev-vdW-DF2": 1.34, "r²SCAN+rVV10": 1.39, "optB88-vdW": 1.33, "RPBE": 1.37, "range": "0.06 eV, 4% of their mean size (0.06 eV without RPBE)"}, "top_above_the_free_molecule_eV": {"rev-vdW-DF2": -1.24, "r²SCAN+rVV10": -1.34, "optB88-vdW": -1.13, "RPBE": -0.42, "range": "0.92 eV, 89% of their mean size (0.21 eV without RPBE)", "signs": "agree"}, "reaction_energy_eV": {"rev-vdW-DF2": 0.45, "r²SCAN+rVV10": 0.38, "optB88-vdW": 0.38, "RPBE": 0.45, "range": "0.07 eV, 17% of their mean size (0.07 eV without RPBE)", "signs": "agree"}, "rates": {"about": "By transition-state theory, at kT/h over the highest in free energy of the top and the two sides, with no tunnelling, diffusion or count of equivalent paths. Where two fragments meet, a constant is per site, and is to be multiplied by both coverages. The adsorbate's atoms vibrate harmonically on a rigid slab, with imaginary modes and those under 50 cm⁻¹ raised to that, which understates the entropy of what is loosely bound.", "°C": [200, 300, 400], "forward": {"rev-vdW-DF2_zero_point_change_to_the_top_eV": -0.11, "rev-vdW-DF2_prefactor_over_the_top_at_300_°C_per_s": "1.3e+13", "log10_rate_constant_per_s": {"rev-vdW-DF2": [-0.1, 2.3, 4.0], "r²SCAN+rVV10": [-0.7, 1.8, 3.6], "optB88-vdW": [0.0, 2.3, 4.0], "RPBE": [-0.4, 2.0, 3.7], "range": [0.7, 0.5, 0.4], "range_without_RPBE": [0.7, 0.5, 0.4]}}, "backward": {"rev-vdW-DF2_zero_point_change_to_the_top_eV": 0.01, "rev-vdW-DF2_prefactor_over_the_top_at_300_°C_per_s": "5.3e+12", "log10_rate_constant_per_s": {"rev-vdW-DF2": [3.1, 4.8, 6.0], "r²SCAN+rVV10": [1.8, 3.7, 5.1], "optB88-vdW": [2.4, 4.2, 5.5], "RPBE": [2.8, 4.5, 5.8], "range": [1.3, 1.1, 0.9], "range_without_RPBE": [1.3, 1.1, 0.9]}}, "from_the_gas": {"about": "Of an ideal gas that is trapped at every collision, and then either leaves or takes this step, on 15 sites a nm².", "collisions_per_site_and_s_at_10_Pa": [16000.0, 14000.0, 13000.0], "log10_chance_per_collision": {"rev-vdW-DF2": [0.0, 0.0, 0.0], "r²SCAN+rVV10": [0.0, 0.0, 0.0], "optB88-vdW": [0.0, 0.0, 0.0], "RPBE": [-0.1, -0.3, -0.6], "range": [0.1, 0.3, 0.6], "range_without_RPBE": [0.0, 0.0, 0.0]}}}, "in_rev-vdW-DF2": {"apart": {"C2H2*": "C to 1 Si and 2 Ti (×2)", "CH*": "C to 1 Si and 2 Ti"}, "along_the_path": {"before": {"eV_against_the_top_on_the_structures_mesh": -1.13, "parting_C1–C3_Å": 1.45, "bonded": "C to 1 Si and 2 Ti (×2)"}, "top": {"eV_against_the_top_on_the_structures_mesh": 0.0, "parting_C1–C3_Å": 2.15, "bonded": "C to 2 Si and 2 Ti; C to 1 Si and 2 Ti"}, "after": {"eV_against_the_top_on_the_structures_mesh": -0.29, "parting_C1–C3_Å": 2.74, "bonded": "C to 2 Si and 2 Ti; C to 1 Si and 2 Ti"}}, "at_the_top": {"bonds_to_the_slab_Å": {"C1–Ti(s)": [2.06, 2.12], "C1–Si(s)": [2.11, 2.38], "C3–Si(s)": [1.87], "C3–Ti(s)": [2.03, 2.35]}, "own_bonds_Å": {"C1–H2": 1.1, "C3–H4": 1.09}, "bader_charge_e": -2.2, "bader_charges_e": {"C1": -1.03, "H2": 0.07, "C3": -1.3, "H4": 0.07}, "work_function_eV": {"clean": 4.59, "with_it": 4.43}, "d_band_centre_of_the_bonded_atoms_when_clean_eV": 1.03, "largest_move_of_a_slab_atom_Å": 0.26, "wavenumbers_cm-1": "423i 263 337 414 512 559 626 685 771 891 3013 3045", "structure_Å": "C1 0.00 0.00 0.68; H2 -0.11 -0.29 1.73; C3 1.90 0.96 0.95; H4 1.95 0.71 2.01; Si(s) -0.92 -1.75 -0.65; Ti(s) 1.36 -0.54 -0.78; Ti(s) -1.59 0.80 -0.48; Si(s) 0.56 1.95 0.10; Ti(s) 3.23 1.80 -0.34"}}, "notes": ["No barrier was sought between the gas and its adsorbed state."], "run_times": ["a search for a fragment's poses with the learned potential PET-MAD (68 atoms): 111 s on 16 vCPUs (AMD EPYC).", "a search for a step's saddles with the learned potential PET-MAD (68 atoms): 712 s on 16 vCPUs (AMD EPYC).", "rev-vdW-DF2 search for a saddle and its ends in our DFT code, with the learned potential PET-MAD choosing the steps (68 atoms): 635 s on 16 vCPUs (Intel Xeon).", "rev-vdW-DF2 relaxation of a slab in our DFT code (64 atoms): 52 s on 16 vCPUs (Intel Xeon).", "rev-vdW-DF2 single point on a slab in our DFT code, with a search for lower electronic states, 3 runs (64 to 68 atoms): 15 to 281 s each on 16 vCPUs (AMD EPYC, Intel Xeon).", "r²SCAN+rVV10 single point on a slab in our DFT code, with a search for lower electronic states, 2 runs (64 to 68 atoms): 77 to 273 s each on 16 vCPUs (AMD EPYC, Intel Xeon).", "optB88-vdW single point on a slab in our DFT code, with a search for lower electronic states, 2 runs (64 to 68 atoms): 37 s each on 16 vCPUs (Intel Xeon).", "RPBE single point on a slab in our DFT code, with a search for lower electronic states, 2 runs (64 to 68 atoms): 58 to 65 s each on 16 vCPUs (Intel Xeon).", "searches for saddles and their ends with a learned potential, and not DFT (68 atoms): 11 s on one shared H100.", "rev-vdW-DF2 force constants of an adsorbate by finite differences in our DFT code (68 atoms): 341 s on 16 vCPUs (Intel Xeon)."]}